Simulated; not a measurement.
{"formula": "Tl4CdI6", "space_group": "P4/mnc", "property": "refractive index and optical absorption", "method": {"name": "r²SCAN with spin–orbit coupling, by independent particles, with the shift that would give HSE06's gap without the coupling, and without excitons, local fields or phonons", "program": "dft", "known_error": "In our tests it missed 15 measured gaps of compounds of Tl, Pb or Bi by 0.4 eV on average, mostly too low, and eight refractive indices were 4% too high."}, "notes": ["Each transition is smeared by 0.1 eV, which limits how well an onset is placed.", "In our tests on five halides of Tl or Pb, HSE06's gap with the coupling was 0.4 to 1.0 eV narrower than the measured one.", "The remaining notes are on the crystal's structure and ground state.", "Without spin–orbit coupling, the gap in r²SCAN+rVV10 of a halide of Tl or Pb is typically about 10% too narrow.", "With spin–orbit coupling a gap in r²SCAN+rVV10 is usually too narrow, so it needn't be nearer the real one than the gap without."], "caution": "The crystal's structure or ground state is in some doubt; see the notes after the results.", "values": {"refractive_index_at_long_wavelengths": 2.56, "electronic_permittivity": 6.54, "refractive_index_at_589_nm": 2.83, "refractive_index_at_589_nm_by_polarisation": {"across c": 2.82, "along c": 2.85}, "birefringence_at_long_wavelengths": 0.022, "birefringence_at_589_nm": 0.031, "abbe_number": null, "onset_of_direct_absorption_at_1_per_μm_eV": 2.77, "onset_above_band_gap_eV": 0.55, "onset_of_direct_absorption_at_10_per_μm_eV": 3.08, "direct_absorption_at_589_nm_per_μm": 0, "efficiency_of_an_ideal_solar_cell_0.5_μm_thick_by_direct_absorption_percent": 7.2}, "structure": {"cell": {"a": 9.102, "c": 9.706}, "sites": [["Tl", "8g", 0.1457, 0.6457, 0.25], ["Cd", "2a", 0, 0, 0], ["I", "4e", 0, 0, 0.2933], ["I", "8h", 0.1417, 0.3122, 0]], "relaxed_in": "r²SCAN+rVV10", "starting_structure": "a measured one from the Crystallography Open Database"}, "measured": ["The measured optical gap is 2.8 eV, at an unstated temperature, taken here to be of the form with space group P4/mnc (Wang et al., Crystal Growth & Design, 2014).", "A measured optical gap includes the effect of vibrations, which usually narrow it, by as much as 1 eV in the widest gaps. The exciton's binding lowers it too, and only some calculations include that. It can lie above a calculated one where the gap is indirect or forbidden, or where it is read from a Tauc plot, which depends on the kind of transition that is assumed."], "ground_state": {"method": "r²SCAN+rVV10", "program": "dft", "energy_above_hull_meV_per_atom": 0, "magnetic_order": "none"}, "notes_on_the_results": {"notes": ["Every transition is moved up by 0.24 eV, which without the coupling would make the least direct gap 2.61 eV, as in HSE06. The coupling narrows r²SCAN's least direct gap by 0.39 eV, to 1.98 eV, which the shift makes 2.22 eV. It narrows r²SCAN's band gap by 0.39 eV, and the same change turns the 2.61 eV in HSE06 into 2.22 eV.", "Direct absorption that is under 1 per μm, but can still matter in a thick piece, begins at the least direct gap of 2.22 eV.", "The polarisations' onsets lie close together: their spread, from where one reaches 1 per μm to where all do, is 0.02 eV.", "Up to 9 eV, the mean ε₂, smoothed by 0.1 eV, has a peak of 10 at 4.0 eV.", "The mean index rises by 0.2889 from 656 to 486 nm, for an Abbe number of 6.3, which doesn't count, since the crystal absorbs at or near those wavelengths.", "Sunlight (AM1.5G) offers 10.3 mA/cm² above the band gap of 2.22 eV, of which a film 500 nm thick on a mirror, with no reflection at its front, absorbs 4.1. With only the radiative loss of a perfect absorber with that gap, a film's efficiency would be 7.2%.", "Without the coupling, by the same functional and shift, absorption would reach 1 per μm at 3.13 eV, which is 0.52 eV above its band gap of 2.61 eV; the index at 589 nm would be 2.69; a film's efficiency would be 3.0%.", "The remaining notes are on the crystal's structure and ground state.", "The ground state's band edges weren't searched for again with spin–orbit coupling, so its gap with that may be too wide."]}, "run_times": {"this_property": ["r²SCAN single point, 2 runs (22 atoms): 15 s (3×3×3 k-mesh) and 28 s (54 k-points) on 4 vCPUs (AMD EPYC).", "r²SCAN single point with band energies (22 atoms, 3×3×3 k-mesh, bands at 52 k-points): 17 s on 16 vCPUs (AMD EPYC).", "r²SCAN single point with band energies (22 atoms, 3×3×3 k-mesh, bands at 5 k-points): 17 s on 4 vCPUs (AMD EPYC).", "HSE06 single point with band energies (22 atoms, 3×3×3 k-mesh, bands at 5 k-points): 2.1 min on 32 vCPUs (Intel Xeon).", "r²SCAN+SOC single point with band energies (22 atoms, 3×3×3 k-mesh, with a search for the band edges over many further k-points): 46 s on 16 vCPUs (AMD EPYC).", "r²SCAN+SOC single point with independent-particle optics (22 atoms, 3×3×3 k-mesh, 9×9×9 k-mesh for the optics, 620 bands): 15 min on 16 vCPUs (AMD EPYC).", "r²SCAN single point with independent-particle optics (22 atoms, 3×3×3 k-mesh, 9×9×9 k-mesh for the optics, 310 bands): 1.8 min on 16 vCPUs (AMD EPYC).", "r²SCAN single point with independent-particle optics (22 atoms, 3×3×3 k-mesh, 310 bands, k·p interpolation between the k-points): 2.3 min on 4 vCPUs (AMD EPYC).", "Together these used 6.0 vCPU-hours."]}}